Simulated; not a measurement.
{"step": "cyclo[CH2CH2CH2CH2CHCH]* → cyclo[CH2CH2CH2CHCHCH]* + H*", "face": "Mo(110)", "about": "Part of a network of reactions for the thermal atomic layer deposition of Mo on itself. The slab was cut from the crystal at rev-vdW-DF2's lattice (a = 3.149 Å), and is 6.7 Å thick, with its lowest 50% of atoms held. In rev-vdW-DF2's tests of this slab with Cl, CO and an adatom, a finer k-mesh than the energies' moved an energy of adsorption by up to 0.03 eV (1.5%), a wider cell (where the site was the same) by 0.02 eV (0.8%), and more held layers by 0.02 eV (0.9%), where the percentages are of those energies' mean size. ", "method": "Plane-wave PAW DFT in our DFT code. rev-vdW-DF2 made the structures and vibrations, from starts that learned potentials proposed, and r²SCAN+rVV10, optB88-vdW and RPBE are single points on those structures. optB88-vdW is close kin to rev-vdW-DF2, so their agreement shows little, and RPBE has no dispersion, so it binds large fragments too weakly. A star marks what is adsorbed. Each fragment is alone in its cell on a clean face, where a film that grows is crowded and rough. Energies are electronic, with no zero-point energy unless they say so. The slab is Mo64, with its lowest 32 atoms held, in a cell of 1.12 nm² by 25 Å, with a dipole correction. Its k-mesh is 2×2 shifted for structures and 3×3 for energies, which are extrapolated from a Gaussian smearing of 0.2 eV. Each energy had a search for lower electronic states. rev-vdW-DF2's also tested for a magnet, and the other methods have spin only where it found one. Wavenumbers are with the slab held still, so by the reduced mass the stretch of a bond to one of its atoms is too low, by up to about half where that atom is much the lighter. Reactants and products are each at their lowest found, and apart, from runs that aren't among those timed here. Free molecules and solids were relaxed in rev-vdW-DF2 too, in cells and meshes of their own, and each method has one cutoff for them and the slab. Atoms count as bonded within 1.22 times the sum of their covalent radii plus 0.1 Å, and hollows of different stacking aren't told apart.", "search": "The learned potential PET-MAD began 18 scans and 40 guesses with the bonds half made, and refined the lowest, which it also tried at 24 other places. Another learned potential climbed from 32 copies of the lowest tops. DFT tried 4 of the lowest paths, and a lower one may exist. Moves between sites and conformers are taken to be faster than the step. One calculator jumped between all these structures, which is the likely cause of any warning on its trajectory's energy.", "known_errors": ["Against 15 barriers of small molecules on Ru, Rh, Ir and NiAl, derived from measurements (three are those of functionals that match molecular beams, one of them RPBE), the mean absolute error was 0.41 eV (46% of the mean size) in rev-vdW-DF2, 0.50 (55%) in r²SCAN+rVV10, 0.35 (39%) in optB88-vdW and 0.16 (18%) in RPBE. On average rev-vdW-DF2 put the 7 from the gas 0.56 eV (77%) too low, the 5 splittings on the surface 0.29 eV (31%) too low and the 3 recombinations 0.28 eV (22%) too high. In rev-vdW-DF2, 29 differences between them of over 0.2 eV (0.87 on average) were 58% off, and 86% had the right sign. So rev-vdW-DF2 missed our pass mark (0.2 eV and 25%, with differences under 50% off and 85% right in sign). RPBE met it. Trends between faces are barely tested. No measured case had a halogen, a precursor or a large ligand, or was on Mo or a silicide.", "A random 162 steps were searched again on PET-MAD alone, about three times as hard and from another seed. In rev-vdW-DF2 its top was over 0.1 eV lower (about 14% of a typical barrier) in 24, and that much higher in 11. Only 10 of the lower ones were converged saddles that lead to the products, and those were at most 0.5 eV lower.", "As a test of the program alone, VASP made r²SCAN+rVV10 single points on the same structures for 1099 steps of smaller fragments without spin. Its barriers differed from our DFT code's by a mean 0.004 eV (0.6% of their mean size), and by at most 0.03."], "outcome": "The top is a saddle that was converged on DFT's forces, with a negative curvature along its mode. DFT relaxations from its two sides gave the structures before and after it. Those could stop at 0.05 eV/Å, so either may be a shelf and no true minimum.", "top_above_the_reactants_eV": {"rev-vdW-DF2": 0.21, "r²SCAN+rVV10": 0.24, "optB88-vdW": 0.24, "RPBE": 0.32, "range": "0.11 eV, 44% of their mean size (0.03 eV without RPBE)"}, "top_above_the_free_molecule_eV": {"rev-vdW-DF2": -1.53, "r²SCAN+rVV10": -1.77, "optB88-vdW": -1.38, "RPBE": -0.02, "range": "1.75 eV, 149% of their mean size (0.39 eV without RPBE)", "signs": "too near zero to tell"}, "reaction_energy_eV": {"rev-vdW-DF2": -0.54, "r²SCAN+rVV10": -0.61, "optB88-vdW": -0.49, "RPBE": -0.31, "range": "0.30 eV, 62% of their mean size (0.12 eV without RPBE)", "signs": "agree"}, "rates": {"about": "By transition-state theory, at kT/h over the highest in free energy of the top and the two sides, with no tunnelling, diffusion or count of equivalent paths. Where two fragments meet, a constant is per site, and is to be multiplied by both coverages. The adsorbate's atoms vibrate harmonically on a rigid slab, with imaginary modes and those under 50 cm⁻¹ raised to that, which understates the entropy of what is loosely bound.", "°C": [200, 300, 400], "forward": {"rev-vdW-DF2_zero_point_change_to_the_top_eV": -0.14, "rev-vdW-DF2_prefactor_over_the_top_at_300_°C_per_s": "4.8e+12", "log10_rate_constant_per_s": {"rev-vdW-DF2": [11.9, 12.1, 12.2], "r²SCAN+rVV10": [11.6, 11.8, 12.0], "optB88-vdW": [11.6, 11.8, 12.0], "RPBE": [10.8, 11.2, 11.5], "range": [1.1, 0.9, 0.7], "range_without_RPBE": [0.3, 0.3, 0.2]}}, "backward": {"rev-vdW-DF2_zero_point_change_to_the_top_eV": 0.01, "rev-vdW-DF2_prefactor_over_the_top_at_300_°C_per_s": "1.0e+13", "log10_rate_constant_per_s": {"rev-vdW-DF2": [4.8, 6.3, 7.3], "r²SCAN+rVV10": [3.8, 5.4, 6.6], "optB88-vdW": [5.0, 6.4, 7.5], "RPBE": [6.1, 7.4, 8.2], "range": [2.3, 2.0, 1.6], "range_without_RPBE": [1.2, 1.0, 0.9]}}, "from_the_gas": {"about": "Of an ideal gas that is trapped at every collision, and then either leaves or takes this step, on 15 sites a nm².", "collisions_per_site_and_s_at_10_Pa": [8900.0, 8100.0, 7500.0], "log10_chance_per_collision": {"rev-vdW-DF2": [0.0, 0.0, 0.0], "r²SCAN+rVV10": [0.0, 0.0, 0.0], "optB88-vdW": [0.0, 0.0, 0.0], "RPBE": [-3.0, -3.3, -3.4], "range": [3.0, 3.3, 3.4], "range_without_RPBE": [0.0, 0.0, 0.0]}}}, "in_rev-vdW-DF2": {"apart": {"cyclo[CH2CH2CH2CH2CHCH]*": "C to 2 Mo; H to 1 Mo (×3); C to 3 Mo; C to 1 Mo", "cyclo[CH2CH2CH2CHCHCH]*": "C to 2 Mo (×2); H to 1 Mo; C to 3 Mo", "H*": "H to 3 Mo"}, "along_the_path": {"before": {"eV_against_the_top_on_the_structures_mesh": -0.21, "parting_C5–H6_Å": 1.17, "bonded": "C to 2 Mo; H to 1 Mo (×3); C to 3 Mo; C to 1 Mo"}, "top": {"eV_against_the_top_on_the_structures_mesh": 0.0, "parting_C5–H6_Å": 1.55, "bonded": "C to 2 Mo; H to 1 Mo (×3); C to 3 Mo; C to 1 Mo"}, "after": {"eV_against_the_top_on_the_structures_mesh": -0.5, "parting_C5–H6_Å": 2.57, "bonded": "C to 2 Mo; H to 1 Mo (×2); C to 3 Mo; C to 1 Mo; H to 3 Mo"}}, "at_the_top": {"bonds_to_the_slab_Å": {"C1–Mo(s)": [2.21, 2.58], "H2–Mo(s)": [2.12], "C3–Mo(s)": [2.37, 2.38, 2.63], "H4–Mo(s)": [2.03], "C5–Mo(s)": [2.38], "H6–Mo(s)": [1.81]}, "own_bonds_Å": {"C1–H2": 1.14, "C1–C3": 1.5, "C3–H4": 1.16, "C3–C5": 1.47, "C5–C8": 1.53, "C8–C11": 1.53, "C1–C14": 1.54, "C11–C14": 1.53}, "bader_charge_e": -0.89, "bader_charges_e": {"C1": -0.3, "C3": -0.34, "C5": -0.11, "C8": 0.06, "C11": 0.04, "C14": 0.05}, "work_function_eV": {"clean": 4.84, "with_it": 4.04}, "d_band_centre_of_the_bonded_atoms_when_clean_eV": -0.21, "largest_move_of_a_slab_atom_Å": 0.14, "wavenumbers_cm-1": "923i 83 92 144 165 235 287 312 379 435 456 509 594 668 766 827 840 857 926 966 997 1015 1022 1067 1099 1115 1146 1182 1200 1237 1255 1289 1310 1319 1334 1398 1415 1426 1721 2337 2491 2775 2877 2907 2942 2955 2967 3009", "structure_Å": "C1 0.00 0.00 1.97; H2 -1.13 0.02 2.10; C3 0.42 -1.44 1.84; H4 -0.46 -2.17 1.98; C5 1.62 -1.97 2.49; H6 2.90 -2.14 1.64; H7 1.52 -3.01 2.80; C8 2.29 -1.09 3.56; H9 1.82 -1.37 4.52; H10 3.36 -1.34 3.65; C11 2.09 0.41 3.34; H12 2.51 0.96 4.20; H13 2.66 0.74 2.45; C14 0.62 0.77 3.15; H15 0.07 0.51 4.08; H16 0.50 1.85 3.00; Mo(s) -1.72 0.44 0.10; Mo(s) 0.97 0.38 0.02; Mo(s) -0.83 -2.23 -0.02; Mo(s) 1.90 -2.15 0.13"}}, "notes": ["No barrier was sought between the gas and its adsorbed state."], "run_times": ["a search for a fragment's poses with the learned potential PET-MAD (80 atoms): 248 s on 16 vCPUs (AMD EPYC).", "a search for a step's saddles with the learned potential PET-MAD (80 atoms): 230 s on 16 vCPUs (AMD EPYC).", "rev-vdW-DF2 search for a saddle and its ends in our DFT code, with the learned potential PET-MAD choosing the steps, 2 runs (80 atoms): 304 to 587 s each on 16 vCPUs (AMD EPYC).", "rev-vdW-DF2 relaxation of a slab in our DFT code (64 atoms): 29 s on 16 vCPUs (AMD EPYC).", "rev-vdW-DF2 single point on a slab in our DFT code, with a search for lower electronic states, 3 runs (64 to 80 atoms): 20 to 281 s each on 16 vCPUs (AMD EPYC).", "r²SCAN+rVV10 single point on a slab in our DFT code, with a search for lower electronic states, 2 runs (64 to 80 atoms): 166 to 221 s each on 16 vCPUs (AMD EPYC).", "optB88-vdW single point on a slab in our DFT code, with a search for lower electronic states, 2 runs (64 to 80 atoms): 41 to 50 s each on 16 vCPUs (AMD EPYC).", "RPBE single point on a slab in our DFT code, with a search for lower electronic states, 2 runs (64 to 80 atoms): 40 to 45 s each on 16 vCPUs (AMD EPYC).", "searches for saddles and their ends with a learned potential, and not DFT (80 atoms): 15 s on one shared H100.", "rev-vdW-DF2 force constants of an adsorbate by finite differences in our DFT code, 3 runs (80 atoms): 443 to 541 s each on 16 vCPUs (AMD EPYC)."]}